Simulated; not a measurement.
{"formula": "KLiPdF5", "space_group": "C2/c", "property": "band gap", "method": {"name": "HSE06, without phonons or spin–orbit coupling", "program": "dft", "known_error": "In our one test on a magnet of a 4d or 5d metal HSE06's gap was about 2 eV wider than the measured one, and in 44 magnetic insulators of 3d metals it missed by 0.7 eV on average."}, "notes": ["HSE06's band edges were sought on its k-mesh, at points where the ground state's bands lie at or near their edges, and where its own levels pointed to a narrower gap. So a place that symmetry doesn't fix is usually taken from those bands, and is only rough.", "Excitations within a partly filled d shell can absorb light far below this gap.", "Coordinates of k are in the reciprocal axes of the conventional cell.", "The remaining notes are on the crystal's structure and ground state.", "r²SCAN can choose the wrong magnetic order, or give one to a crystal that really has none."], "structure": {"cell": {"a": 7.264, "b": 9.061, "c": 8.096, "beta": 114.59}, "sites": [["K", "4e", 0, 0.0743, 0.25], ["Li", "4e", 0, 0.4551, 0.25], ["Pd", "4c", 0.25, 0.25, 0], ["F", "4e", 0, 0.7901, 0.25], ["F", "8f", 0.0679, 0.3181, 0.107], ["F", "8f", 0.2475, 0.4533, 0.91]], "relaxed_in": "r²SCAN", "starting_structure": "a calculated one from the Alexandria database"}, "values": {"band_gap_eV": 2.55, "gap_type": "indirect", "valence_top_at": "zone-boundary point k = (0.5, 0.5, 0)", "conduction_bottom_at": "zone-boundary point k = (0, 1, 0)", "least_direct_gap_eV": 2.59, "least_direct_gap_at": "near k = (0.24, 0.8, 0.27)", "sizes_of_the_largest_moments_within_atomic_spheres_μB": {"Pd": 0.56}}, "ground_state": {"method": "r²SCAN", "program": "dft", "energy_above_hull_meV_per_atom": 35, "band_gap_eV": 0.84, "magnetic_order": "antiferromagnetic"}, "run_times": {"this_property": ["HSE06 single point with band energies (16 atoms, 30 k-points, bands at 7 k-points, spin-polarised): 64 s on 16 vCPUs (Intel Xeon)."]}}